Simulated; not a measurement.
{"formula": "LiScUSe4", "space_group": "Imma", "property": "band gap", "method": {"name": "HSE06, without phonons or spin–orbit coupling", "program": "dft", "known_error": "We have no test on such magnets, and in our tests on four magnetic dioxides of actinides HSE06 missed the measured gap by 0.3 eV on average."}, "notes": ["Whether the gap is direct is judged in the zone of the magnetic cell, which is twice as large as the crystal's primitive cell and folds its bands.", "HSE06 with spin–orbit coupling isn't set up here for magnets.", "Spin–orbit coupling, which is left out, splits a partly filled f shell, and may change this gap markedly.", "The remaining notes are on the crystal's structure and ground state.", "A partly filled 5f shell has several states in r²SCAN, and a calculation can end in one that is up to 0.1 eV per atom above the lowest, with another gap and another ranking of the magnetic orders.", "The ground state's moments on uranium are the spins alone, without the orbital moments that spin–orbit coupling brings. The real moments on uranium, and their order, may be quite different, or they may vanish.", "r²SCAN puts the filled 5f levels of uranium too high and the empty ones too low, so the real gap may be much wider than r²SCAN's.", "The ground state's band edges weren't searched for again with spin–orbit coupling, so its gap with that may be too wide. The ground state's two gaps alone don't show whether spin–orbit coupling has inverted the bands.", "r²SCAN+rVV10 can choose the wrong magnetic order, or give one to a crystal that really has none."], "structure": {"cell": {"a": 7.827, "b": 8.403, "c": 11.197}, "sites": [["Li", "4e", 0, 0.25, 0.6398], ["Sc", "4c", 0.25, 0.25, 0.25], ["U", "4a", 0, 0, 0], ["Se", "8h", 0, 0.0255, 0.2507], ["Se", "8i", 0.245, 0.25, 0.0073]], "relaxed_in": "r²SCAN+rVV10", "starting_structure": "a calculated one from the Alexandria database"}, "values": {"band_gap_eV": 2.07, "gap_type": "direct", "least_direct_gap_eV": 2.07, "band_gap_with_spin_orbit_eV": null}, "ground_state": {"method": "r²SCAN+rVV10", "program": "dft", "energy_above_hull_meV_per_atom": 34, "band_gap_eV": 0.54, "band_gap_with_spin_orbit_eV": 0.06, "magnetic_order": "antiferromagnetic"}, "run_times": {"this_property": ["HSE06 single point with band energies, 2 runs (28 atoms, 15 k-points, bands at 5 k-points, spin-polarised): 52 to 69 min each on 32 vCPUs (Intel Xeon).", "PBEsol+U single point, 2 runs (28 atoms, 4 k-points, spin-polarised): 60 s to 15 min each on 4 vCPUs (Intel Xeon).", "PBEsol+U search for the lowest filling of the orbitals (28 atoms, 4 k-points, spin-polarised, light settings): 16 min on 4 vCPUs (Intel Xeon).", "Together these used 66 vCPU-hours."]}}